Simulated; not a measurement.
{"formula": "AgTiWO6", "space_group": "C2/c", "property": "lattice thermal conductivity", "of": {"temperature_K": 300}, "method": {"name": "harmonic phonons by finite displacements in r²SCAN", "program": "Our DFT code for the forces and phonopy 4.13 for the interpolation, with our own scripts for the force constants and sums", "known_error": "In our tests of r²SCAN, 11 of 136 crystals with a measured structure had an imaginary mode, and in 7 crystals whose lowest mode was at 20i to 73i cm⁻¹, VASP's lay within 9 cm⁻¹ of it."}, "notes": ["The values leave out spin–orbit coupling.", "The remaining notes are on the crystal's structure and ground state.", "r²SCAN can choose the wrong magnetic order, or give one to a crystal that really has none."], "caution": "Some of these results are doubtful; see the notes after them.", "values": {"conductivity_W_per_m_K": null}, "structure": {"cell": {"a": 5.068, "b": 9.026, "c": 9.503, "beta": 92.33}, "sites": [["Ag", "4a", 0, 0, 0], ["Ti", "4e", 0, 0.3596, 0.25], ["W", "4e", 0, 0.692, 0.25], ["O", "8f", 0.148, 0.4688, 0.8581], ["O", "8f", 0.1847, 0.1581, 0.8645], ["O", "8f", 0.1995, 0.2189, 0.358]], "relaxed_in": "r²SCAN", "starting_structure": "a calculated one from the Alexandria database"}, "ground_state": {"method": "r²SCAN", "program": "our DFT code", "energy_above_hull_meV_per_atom": 69, "magnetic_order": "antiferromagnetic", "kind_of_order_is_decided_in_this_method": false}, "notes_on_the_results": {"notes": ["No conductivity was calculated, since the Boltzmann equation needs every phonon to be real.", "There are imaginary modes at 2 of the 6 wavevectors that were calculated. The lowest calculated mode is 80i cm⁻¹ at Γ. It has 58% of its kinetic energy on Ti and 36% on W, and moves the atoms mostly along c. Ti moves furthest. So the crystal would distort at 0 K, unless zero-point motion prevents it. Heat can make such a structure stable, which harmonic phonons can't show.", "The remaining notes are on the crystal's structure and ground state.", "The crystal's relaxation began in space group P-31c with 18 atoms in the primitive cell, and didn't keep that symmetry.", "The magnetic order is undecided, since the states that were compared may fill their orbitals differently.", "Against the structure on which the magnetic orders were first compared, the lowest one's relaxation strains the crystal by up to 2.4% and shifts atoms by up to 0.33 Å.", "Without a U, the gap in r²SCAN of a compound with moments on an open d shell can be several times too narrow."]}, "run_times": {"this_property": ["Our DFT code, r²SCAN single point, 134 runs (spin-polarised): from 63 s (36 atoms, 128 k-points) to 5.3 min (72 atoms, 4×4×4 k-mesh) on 16 vCPUs (AMD EPYC), summing to 7.6 h.", "Our DFT code, PBEsol+U single point, 2 runs (36 atoms, 24 k-points, spin-polarised): 29 to 30 s each on 4 vCPUs (AMD EPYC).", "Our DFT code, PBEsol+U single point, 2 runs (36 atoms, spin-polarised): 38 s (96 k-points) and 41 s (90 k-points) on 16 vCPUs (AMD EPYC).", "Our DFT code, PBEsol+U search for the lowest filling of the orbitals (36 atoms, 6 k-points, spin-polarised, light settings): 15 s on 4 vCPUs (AMD EPYC).", "Our DFT code, PBEsol+U relaxation (36 atoms, 54 k-points, spin-polarised, 8 steps): 66 s on 16 vCPUs (AMD EPYC).", "Our DFT code, PBEsol+U single point with band energies, 2 runs (36 atoms, 90 k-points, spin-polarised): 42 s (bands at 28 k-points) and 78 s (bands at 122 k-points) on 16 vCPUs (AMD EPYC).", "Our DFT code, PBEsol+U DFPT permittivity and Born charges with their ground state (36 atoms, 90 k-points, further k-points of its own for the field's response, spin-polarised): 15 min on 16 vCPUs (AMD EPYC).", "phonopy, phonon spectrum and thermal properties from given force constants (18 atoms): 9 s on 4 vCPUs (AMD EPYC).", "phonopy, phonon density of states from given force constants (18 atoms): 4 s on 4 vCPUs (AMD EPYC).", "Together these used 126 vCPU-hours."]}}